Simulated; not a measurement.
{"formula": "KNpO2(NO3)3", "space_group": "C2/c", "property": "relaxed structure and formation energy", "method": {"name": "r²SCAN+U (U = 1 eV on Np)", "program": "dft", "known_error": "On 18 oxides and halides of Np and Pu in our tests, each left out of the fit of its elements' energies, it missed measured formation enthalpies by 0.04 eV per atom on average, but, partly against estimated enthalpies, it put some halides 0.05 to 0.27 too low."}, "notes": ["A learned potential took the relaxation's first steps, and DFT finished it. No distortion of lower symmetry was looked for, except any that an order of spins or orbitals brings, so the crystal may be unstable against one.", "The values with spin–orbit coupling rest on a further run, with no atom moved and the spins started along c. All the others leave it out.", "The hull is built from a list of measured and predicted phases of these elements, in the same method. Most of those were relaxed by a learned potential and then loosely by DFT, which in a few left the potential's cell as it was.", "The energies of the metals with a U, and of O₂, F₂ and Cl₂, each have a shift that is fitted to measured formation enthalpies.", "A label such as N1 counts that element's sites, in the structure's order.", "The formation energy is relative to bcc K, Np's fitted energy, N₂ molecules and O₂'s fitted energy.", "The moments on neptunium are the spins alone, without the orbital moment, which opposes the spin and is usually as large or larger. The real moments on neptunium, and their order, may be quite different, or they may vanish.", "Neptunium has no stable isotope, so this crystal is radioactive.", "The formation energy isn't corrected for spin–orbit coupling.", "In our tests on NpO₂ and PuO₂, the gap in r²SCAN+U was 0.9 to 1.4 eV too narrow (against the measured gaps in McCleskey et al., J. Appl. Phys. 113, 013515, 2013).", "With spin–orbit coupling a gap in r²SCAN+U is usually too narrow, so it needn't be nearer the real one than the gap without.", "r²SCAN+U can choose the wrong magnetic order, or give one to a crystal that really has none."], "caution": "Some of these results are doubtful; see the notes after them.", "values": {"formation_energy_eV_per_atom": -1.266, "energy_above_hull_meV_per_atom": 0, "band_gap_eV": 1.99, "gap_is_direct": true, "least_direct_gap_eV": 1.99, "density_g_per_cm3": 3.59, "volume_Å3_per_atom": 14.29, "magnetic_order": "ferromagnetic", "kind_of_order_is_decided_in_this_method": false, "net_moment_μB_per_formula_unit": 1.0, "band_gap_with_spin_orbit_eV": 1.63, "dimensions_of_bonding": 3, "is_polar": false, "nearest_neighbours_Å": {"N–O": 1.21, "Np–O": 1.74, "K–O": 2.83}, "neighbours": {"K": "12 O at 2.83 to 3.22 Å [2 more O at 3.58 Å]", "Np": "8 O (2 at 1.74 and 6 at 2.45 to 2.49 Å, the nearest two 179° apart) [distorted NpO₈ hexagonal bipyramid]", "N1 and N2": "3 O at 1.21 to 1.28 Å", "O1 and O6": "1 N at 1.21 Å and 2 K at 3.05 to 3.22 Å", "O2": "1 N at 1.27 Å and 1 Np at 2.45 Å", "O3": "1 Np at 1.74 Å and 1 K at 2.83 Å", "O4 and O5": "1 N at 1.27 to 1.28 Å, 1 Np at 2.48 to 2.49 Å and 1 K at 2.99 to 3.20 Å"}, "shortest_distances_of_other_pairs_Å": {"K–N": 3.46}, "lowest_mixture_of_other_formulas": [{"formula": "N2O4", "space_group": "Im-3", "share_of_atoms": 0.375, "formation_energy_eV_per_atom": -0.275, "structure_is_from": "the Materials Project"}, {"formula": "KNO3", "space_group": "Pnma", "share_of_atoms": 0.312, "formation_energy_eV_per_atom": -1.148, "structure_is_from": "the Materials Project"}, {"formula": "NpO3", "space_group": "I4/mcm", "share_of_atoms": 0.25, "formation_energy_eV_per_atom": -2.846, "structure_is_by_analogy": true}, {"formula": "O2", "share_of_atoms": 0.062}], "energy_above_that_mixture_meV_per_atom": -93}, "structure": {"cell": {"a": 13.43, "b": 9.684, "c": 7.818, "beta": 115.92}, "sites": [["K", "4c", 0.25, 0.25, 0], ["Np", "4e", 0, 0.2313, 0.25], ["N", "4e", 0, 0.529, 0.25], ["N", "8f", 0.1649, 0.0784, 0.5703], ["O", "4e", 0, 0.6541, 0.25], ["O", "8f", 0.0686, 0.4587, 0.3895], ["O", "8f", 0.0959, 0.232, 0.1556], ["O", "8f", 0.098, 0.0193, 0.4171], ["O", "8f", 0.1501, 0.2076, 0.5795], ["O", "8f", 0.2374, 0.0157, 0.6985]], "relaxed_in": "r²SCAN+U (U = 1 eV on Np)", "before_relaxation": {"source": "a calculated one from the Materials Project", "space_group": "R-3c", "cell": {"a": 9.536, "c": 18.993}, "sites": [["K", "6b", 0, 0, 0], ["Np", "6a", 0, 0, 0.25], ["N", "18e", 0.3066, 0, 0.25], ["O", "12c", 0, 0, 0.1557], ["O", "18e", 0.4354, 0, 0.25], ["O", "36f", 0.0337, 0.4981, 0.9099]]}}, "notes_on_the_results": {"notes": ["The lowest orders that were compared lie within 1 meV per magnetic atom of each other, so in this method the crystal would order only below about 10 K, if at all, unless other pairs of spins couple more strongly.", "The crystal's relaxation began in space group R-3c with 32 atoms in the primitive cell, and didn't keep that symmetry.", "Another structure of this formula, in space group R-3c, is level with the crystal, and has nearly the same volume.", "The magnetic order is undecided, since the lowest states are too close to rank with confidence.", "Occupations of the f shells' natural orbitals, out of 1 for each spin, with U = 1 eV on Np: Np, majority 1.00, 0.65, 0.30, 0.29, 0.19, 0.02, 0.01 and minority 0.62, 0.26 × 2, 0.14, 0.02, 0.01 × 2. These 5f orbitals are found without spin–orbit coupling, which would mix them, so the real states are combinations of them.", "The electrons with a U may settle in several states, and this is the lowest that a search found in this cell. The orbitals with a U have less symmetry than the starting structure, and the atoms were free to follow. An order of f orbitals can distort a crystal far more here than it really does.", "The band gap is direct, at the zone-boundary point k = (0.5, 0.5, 0). Both edges of the gap belong to the majority spin. Here k is in the reciprocal axes of the conventional cell."]}, "run_times": {"relaxation_and_ground_state": ["The learned potential PET-OMat, first guess at the structure, which DFT may not use (32 atoms): 12 s on 4 vCPUs (AMD EPYC).", "r²SCAN+U single point, 5 runs (32 atoms): from 32 s (12 k-points, spin-polarised, light settings) to 91 s (24 k-points, light settings) on 4 vCPUs (AMD EPYC), summing to 5.0 min.", "r²SCAN+U single point, 21 runs (spin-polarised): from 16 s (32 atoms, 30 k-points, light settings) to 2.1 min (32 atoms, 80 k-points) on 16 vCPUs (AMD EPYC), summing to 15 min.", "r²SCAN+U search for the lowest filling of the orbitals, 3 runs (32 atoms, 9 k-points, spin-polarised, light settings): 29 s to 5.4 min each on 4 vCPUs (AMD EPYC), summing to 11 min.", "r²SCAN+U relaxation, 6 runs (32 atoms, spin-polarised): from 58 s (24 k-points, 2 steps) to 14 min (3×3×3 k-mesh, 29 steps) on 16 vCPUs (AMD EPYC), summing to 31 min.", "r²SCAN+U single point with band energies, 3 runs (32 atoms, spin-polarised): from 35 s (18 k-points, bands at 14 k-points) to 77 s (80 k-points, bands at 30 k-points) on 16 vCPUs (AMD EPYC), summing to 3.1 min.", "r²SCAN+U+SOC single point with band energies, 2 runs (32 atoms, 18 k-points): 3.7 min (bands at 14 k-points) and 20 min (with a search for the band edges over many further k-points) on 16 vCPUs (AMD EPYC).", "Together these used 20 vCPU-hours."]}}